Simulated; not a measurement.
{"material": "La(111) on MgCO₃(10−14) (calcite structure)", "family": "metal films on ceramics with which they would react", "design": {"metal": "La(111)", "substrate": "MgCO3(10-14)"}, "interface": "La(111) on MgCO₃(10−14) (calcite structure)", "metal_structure": "fcc", "model": "A clean film on a clean face, at 0 K. It is strained to a common cell with at least six of its atoms to a layer, and never to a smaller one or a multiple of that, even where the two lattices match, so it usually meets the face at many different sites. The work of adhesion is the work to part them, or twice the metal's surface energy if that is less. The contact angle follows from it by the Young–Dupré equation.", "method": "r²SCAN+rVV10 with PAW at 450 eV, in the DFT code. The learned potential PET-MAD searched for the face's reconstruction and the film's placing, and DFT relaxed the lowest that it found, with the ceramic's lower half held and the film's outer layers rigid. There is no dipole correction. Each material's crystal and surface energy, and an insulator's band edges, were calculated once beforehand, and aren't among this design's timed runs.", "check_against_measurements": {"summary": "This method failed its check. On 45 pairs that would react, changes in the work of adhesion were 1.3 J/m² from those of liquid drops, mostly read at second hand, where 0.45 was allowed and predicting none gives 0.94. Under half of the large changes had the right sign. The drops' works were divided by 0.78, for temperature. A real drop lies on the products of its reaction, while this film lies on the unreacted crystal. The angle was not scored, and the height and any barrier are unchecked.", "properties": {}}, "known_limit": "The work to part is the strained film's, while the metal's surface energy is the unstrained one. The contact angle, the cap on the work of adhesion and any interface energy therefore mix the two, and may be biased where the strain changes the film's area by over 5%, as it does in this cell. The size of that bias wasn't calculated.", "work_of_adhesion_J_per_m2": 0.64, "work_to_part_J_per_m2": 0.64, "work_to_part_before_sides_relax_J_per_m2": 0.82, "work_to_part_by_PET_MAD_J_per_m2": 0.58, "given_back_as_sides_relax_J_per_m2": {"film": 0.09, "ceramic": 0.08}, "contact_angle_degrees": 104, "metal_surface_energy_J_per_m2": 0.85, "ceramic_surface_energy_mean_of_both_faces_J_per_m2": 0.78, "first_layer_above_highest_ceramic_atom_angstrom": 2.53, "first_layer_to_nearest_ceramic_atom": {"La–O": {"least_angstrom": 2.6, "mean_angstrom": 2.95, "film_atoms": 12, "film_atoms_near_the_least": 8, "near_means_within_angstrom": 0.35}, "La–Mg": {"least_angstrom": 3.55, "mean_angstrom": 3.8, "film_atoms": 12, "film_atoms_near_the_least": 9, "near_means_within_angstrom": 0.35}, "La–C": {"least_angstrom": 3.0, "mean_angstrom": 3.73, "film_atoms": 12, "film_atoms_near_the_least": 3, "near_means_within_angstrom": 0.35}}, "in_the_top_angstrom_of_a_cell_of_the_bare_face": "4 O, 2 C and 2 Mg", "area_angstrom2": 134.7, "film_principal_strains": [-0.0156, -0.0372], "angle_as_laid_between_film_shortest_in_plane_bond_and_face_shortest_repeat_degrees": 30.6, "k_mesh": [4, 2, 1], "electron_barrier_with_HSE06_edges_eV": 1.42, "ceramic_HSE06_gap_on_its_mesh_eV": 7.18, "barrier_range_over_the_middle_atoms_eV": 0.18, "barrier_definition": "The bulk's HSE06 conduction edge, lined up on the electrostatic potential at the slab's middle atoms, less the slab's r²SCAN+rVV10 Fermi level. The range is the span of those atoms' line-ups. That span is between single sites of a thin, relaxed slab, and isn't the mean's error. In 173 test designs the innermost atoms alone moved the mean by at most about 0.25 eV.", "bulk_HSE06_and_r2SCAN_edges_seconds_on_16_CPUs": 46, "crystals": ["MgCO₃ is indexed in R-3c, with a = 4.626 Å, c = 14.847 Å, as DFT relaxed it. It started from the Crystallography Open Database's entry 9000971, which PET-MAD relaxed first."], "structure_relaxed_by_PET_MAD": {"cell_angstrom": [[-6.146, -3.904, 0.0], [9.921, -15.618, 0.0], [0.0, 0.0, 32.329]], "elements": ["O", "O", "O", "O", "O", "O", "O", "O", "Mg", "Mg", "Mg", "Mg", "C", "C", "C", "C", "Mg", "Mg", "Mg", "Mg", "O", "O", "O", "O", "C", "C", "C", "C", "O", "O", "O", "O", "O", "O", "O", "O", "O", "O", "O", "O", "O", "O", "O", "O", "O", "O", "O", "O", "Mg", "Mg", "Mg", "Mg", "C", "C", "C", "C", "Mg", "Mg", "Mg", "Mg", "C", "C", "C", "C", "O", "O", "O", "O", "O", "O", "O", "O", "O", "O", "O", "O", "O", "O", "O", "O", "O", "O", "O", "O", "O", "O", "O", "O", "Mg", "Mg", "Mg", "Mg", "C", "C", "C", "C", "Mg", "Mg", "Mg", "Mg", "C", "C", "C", "C", "O", "O", "O", "O", "O", "O", "O", "O", "O", "O", "O", "O", "O", "O", "O", "O", "O", "O", "O", "O", "O", "O", "O", "O", "Mg", "Mg", "Mg", "Mg", "C", "C", "C", "C", "Mg", "Mg", "Mg", "Mg", "C", "C", "C", "C", "O", "O", "O", "O", "O", "O", "O", "O", "O", "O", "O", "O", "O", "O", "O", "O", "La", "La", "La", "La", "La", "La", "La", "La", "La", "La", "La", "La", "La", "La", "La", "La", "La", "La", "La", "La", "La", "La", "La", "La", "La", "La", "La", "La", "La", "La", "La", "La", "La", "La", "La", "La", "La", "La", "La", "La", "La", "La", "La", "La", "La", "La", "La", "La"], "positions_angstrom": [[2.36, -11.353, 5.5], [-0.12, -7.448, 5.5], [-2.6, -3.544, 5.5], [4.841, -15.257, 5.5], [6.199, -10.607, 5.5], [3.719, -6.702, 5.5], [1.239, -2.798, 5.5], [8.68, -14.511, 5.5], [3.18, -14.46, 6.334], [0.7, -10.555, 6.334], [-1.781, -6.651, 6.334], [-4.261, -2.746, 6.334], [3.416, -11.482, 6.169], [0.936, -7.577, 6.169], [-1.545, -3.673, 6.169], [5.896, -15.386, 6.169], [6.216, -12.449, 6.333], [3.736, -8.545, 6.333], [1.256, -4.64, 6.333], [8.696, -16.354, 6.333], [-0.305, -12.398, 6.12], [-2.785, -8.493, 6.12], [-5.265, -4.589, 6.12], [2.176, -16.302, 6.12], [0.385, -13.501, 6.169], [-2.095, -9.597, 6.169], [-4.575, -5.692, 6.169], [2.866, -17.406, 6.169], [4.121, -12.576, 6.12], [1.641, -8.671, 6.12], [-0.839, -4.767, 6.12], [6.602, -16.48, 6.12], [1.434, -13.537, 6.952], [-1.046, -9.633, 6.952], [-3.526, -5.728, 6.952], [3.915, -17.442, 6.952], [3.829, -10.517, 6.953], [1.349, -6.612, 6.953], [-1.131, -2.708, 6.953], [6.31, -14.421, 6.953], [6.139, -11.766, 8.246], [3.659, -7.862, 8.246], [1.178, -3.957, 8.246], [8.619, -15.671, 8.246], [1.286, -10.917, 8.247], [-1.194, -7.012, 8.247], [-3.675, -3.108, 8.247], [3.766, -14.821, 8.247], [4.396, -10.891, 8.938], [1.916, -6.986, 8.938], [-0.565, -3.082, 8.938], [6.876, -14.795, 8.938], [7.189, -11.869, 8.981], [4.709, -7.964, 8.981], [2.228, -4.06, 8.981], [9.669, -15.774, 8.981], [1.338, -12.867, 8.938], [-1.143, -8.962, 8.938], [-3.623, -5.058, 8.938], [3.818, -16.771, 8.938], [4.12, -13.827, 8.982], [1.639, -9.923, 8.982], [-0.841, -6.018, 8.982], [-3.321, -2.114, 8.982], [3.431, -12.744, 8.958], [0.95, -8.84, 8.958], [-1.53, -4.935, 8.958], [5.911, -16.649, 8.958], [5.396, -9.048, 8.958], [2.916, -5.144, 8.958], [0.436, -1.239, 8.958], [7.876, -12.953, 8.958], [2.678, -10.02, 9.723], [0.198, -6.115, 9.723], [-2.282, -2.211, 9.723], [5.159, -13.924, 9.723], [1.397, -14.792, 9.723], [-1.084, -10.888, 9.723], [-3.564, -6.983, 9.723], [3.877, -18.697, 9.723], [5.009, -11.248, 10.982], [2.528, -7.364, 10.988], [0.068, -3.457, 11.003], [7.469, -15.184, 10.946], [1.272, -12.139, 11.008], [-1.217, -8.256, 10.985], [-3.677, -4.351, 10.992], [3.728, -16.079, 10.945], [1.998, -15.157, 11.62], [-0.47, -11.256, 11.634], [-2.963, -7.343, 11.65], [-5.428, -3.472, 11.615], [2.293, -12.239, 11.767], [-0.191, -8.333, 11.732], [-2.656, -4.436, 11.75], [4.764, -16.153, 11.676], [5.07, -13.205, 11.614], [2.611, -9.335, 11.656], [0.129, -5.407, 11.638], [7.573, -17.143, 11.63], [5.374, -10.288, 11.737], [2.895, -6.402, 11.733], [0.416, -2.494, 11.764], [7.84, -14.214, 11.677], [4.696, -9.198, 11.79], [2.216, -5.312, 11.803], [-0.276, -1.41, 11.804], [7.165, -13.124, 11.747], [2.982, -13.326, 11.795], [0.502, -9.414, 11.807], [-1.957, -5.515, 11.792], [5.465, -17.227, 11.747], [6.427, -10.411, 12.48], [3.96, -6.521, 12.465], [1.461, -2.605, 12.521], [8.908, -14.337, 12.4], [2.634, -11.252, 12.531], [0.154, -7.32, 12.461], [-2.321, -3.438, 12.504], [5.105, -15.134, 12.399], [0.11, -11.603, 13.85], [-2.323, -7.735, 13.768], [-4.905, -3.818, 13.71], [2.589, -15.549, 13.707], [4.989, -12.576, 13.708], [2.526, -8.606, 13.763], [0.064, -4.74, 13.831], [7.477, -16.429, 13.738], [3.299, -11.619, 14.458], [0.778, -7.672, 14.316], [-1.693, -3.796, 14.423], [5.729, -15.5, 14.22], [6.024, -12.617, 14.457], [3.537, -8.664, 14.547], [1.106, -4.771, 14.574], [8.473, -16.45, 14.541], [0.216, -13.603, 14.379], [-2.234, -9.717, 14.327], [-4.726, -5.758, 14.442], [2.698, -17.522, 14.218], [2.995, -14.632, 14.501], [0.529, -10.657, 14.604], [-1.951, -6.795, 14.554], [-4.496, -2.861, 14.453], [2.301, -13.544, 14.657], [-0.17, -9.56, 14.706], [-2.607, -5.688, 14.605], [4.767, -17.369, 14.513], [4.269, -9.723, 14.591], [1.796, -5.872, 14.674], [-0.758, -1.925, 14.7], [6.742, -13.689, 14.526], [1.623, -10.761, 15.251], [-0.909, -6.946, 15.303], [-3.438, -3.006, 15.163], [4.062, -14.773, 15.195], [6.346, -11.598, 15.166], [3.831, -7.661, 15.304], [1.484, -3.738, 15.22], [8.797, -15.422, 15.233], [1.7, -3.508, 17.845], [-1.172, -5.433, 17.877], [2.515, -6.935, 17.616], [5.184, -8.625, 17.888], [-0.784, -8.55, 17.597], [1.988, -10.816, 17.903], [5.684, -11.897, 17.667], [8.574, -13.964, 18.146], [2.74, -13.961, 17.487], [5.44, -15.868, 18.234], [-0.885, -1.52, 17.522], [-3.857, -3.63, 17.637], [1.263, -0.35, 20.371], [-1.743, -2.293, 20.301], [1.086, -4.125, 20.716], [4.565, -5.707, 20.307], [-2.058, -6.055, 20.679], [1.357, -7.523, 20.321], [4.311, -9.342, 20.666], [7.855, -10.679, 20.259], [1.325, -11.302, 20.783], [4.808, -12.819, 20.412], [7.597, -14.468, 20.866], [4.604, -16.564, 20.949], [-0.326, 1.062, 23.809], [-3.399, -0.89, 23.809], [-0.209, -2.517, 23.809], [2.981, -4.144, 23.809], [-3.282, -4.47, 23.809], [-0.092, -6.096, 23.809], [3.098, -7.723, 23.809], [6.288, -9.35, 23.809], [0.025, -9.676, 23.809], [3.215, -11.302, 23.809], [6.405, -12.929, 23.809], [3.332, -14.881, 23.809], [1.879, -2.409, 26.829], [-1.194, -4.361, 26.829], [1.996, -5.988, 26.829], [5.186, -7.615, 26.829], [-1.078, -7.94, 26.829], [2.112, -9.567, 26.829], [5.303, -11.194, 26.829], [8.493, -12.821, 26.829], [2.23, -13.146, 26.829], [5.42, -14.773, 26.829], [-1.311, -0.782, 26.829], [-4.385, -2.734, 26.829]]}, "structure_relaxed_by_DFT": {"cell_angstrom": [[-6.146, -3.904, 0.0], [9.921, -15.618, 0.0], [0.0, 0.0, 32.329]], "elements": ["O", "O", "O", "O", "O", "O", "O", "O", "Mg", "Mg", "Mg", "Mg", "C", "C", "C", "C", "Mg", "Mg", "Mg", "Mg", "O", "O", "O", "O", "C", "C", "C", "C", "O", "O", "O", "O", "O", "O", "O", "O", "O", "O", "O", "O", "O", "O", "O", "O", "O", "O", "O", "O", "Mg", "Mg", "Mg", "Mg", "C", "C", "C", "C", "Mg", "Mg", "Mg", "Mg", "C", "C", "C", "C", "O", "O", "O", "O", "O", "O", "O", "O", "O", "O", "O", "O", "O", "O", "O", "O", "O", "O", "O", "O", "O", "O", "O", "O", "Mg", "Mg", "Mg", "Mg", "C", "C", "C", "C", "Mg", "Mg", "Mg", "Mg", "C", "C", "C", "C", "O", "O", "O", "O", "O", "O", "O", "O", "O", "O", "O", "O", "O", "O", "O", "O", "O", "O", "O", "O", "O", "O", "O", "O", "Mg", "Mg", "Mg", "Mg", "C", "C", "C", "C", "Mg", "Mg", "Mg", "Mg", "C", "C", "C", "C", "O", "O", "O", "O", "O", "O", "O", "O", "O", "O", "O", "O", "O", "O", "O", "O", "La", "La", "La", "La", "La", "La", "La", "La", "La", "La", "La", "La", "La", "La", "La", "La", "La", "La", "La", "La", "La", "La", "La", "La", "La", "La", "La", "La", "La", "La", "La", "La", "La", "La", "La", "La", "La", "La", "La", "La", "La", "La", "La", "La", "La", "La", "La", "La"], "positions_angstrom": [[2.36, -11.353, 5.5], [-0.12, -7.448, 5.5], [-2.6, -3.544, 5.5], [4.841, -15.257, 5.5], [6.199, -10.607, 5.5], [3.719, -6.702, 5.5], [1.239, -2.798, 5.5], [8.68, -14.511, 5.5], [3.18, -14.46, 6.334], [0.7, -10.555, 6.334], [-1.781, -6.651, 6.334], [-4.261, -2.746, 6.334], [3.416, -11.482, 6.169], [0.936, -7.577, 6.169], [-1.545, -3.673, 6.169], [5.896, -15.386, 6.169], [6.216, -12.449, 6.333], [3.736, -8.545, 6.333], [1.256, -4.64, 6.333], [8.696, -16.354, 6.333], [-0.305, -12.398, 6.12], [-2.785, -8.493, 6.12], [-5.265, -4.589, 6.12], [2.176, -16.302, 6.12], [0.385, -13.501, 6.169], [-2.095, -9.597, 6.169], [-4.575, -5.692, 6.169], [2.866, -17.406, 6.169], [4.121, -12.576, 6.12], [1.641, -8.671, 6.12], [-0.839, -4.767, 6.12], [6.602, -16.48, 6.12], [1.434, -13.537, 6.952], [-1.046, -9.633, 6.952], [-3.526, -5.728, 6.952], [3.915, -17.442, 6.952], [3.829, -10.517, 6.953], [1.349, -6.612, 6.953], [-1.131, -2.708, 6.953], [6.31, -14.421, 6.953], [6.139, -11.766, 8.246], [3.659, -7.862, 8.246], [1.178, -3.957, 8.246], [8.619, -15.671, 8.246], [1.286, -10.917, 8.247], [-1.194, -7.012, 8.247], [-3.675, -3.108, 8.247], [3.766, -14.821, 8.247], [4.396, -10.891, 8.938], [1.916, -6.986, 8.938], [-0.565, -3.082, 8.938], [6.876, -14.795, 8.938], [7.189, -11.869, 8.981], [4.709, -7.964, 8.981], [2.228, -4.06, 8.981], [9.669, -15.774, 8.981], [1.338, -12.867, 8.938], [-1.143, -8.962, 8.938], [-3.623, -5.058, 8.938], [3.818, -16.771, 8.938], [4.12, -13.827, 8.982], [1.639, -9.923, 8.982], [-0.841, -6.018, 8.982], [-3.321, -2.114, 8.982], [3.431, -12.744, 8.958], [0.95, -8.84, 8.958], [-1.53, -4.935, 8.958], [5.911, -16.649, 8.958], [5.396, -9.048, 8.958], [2.916, -5.144, 8.958], [0.436, -1.239, 8.958], [7.876, -12.953, 8.958], [2.678, -10.02, 9.723], [0.198, -6.115, 9.723], [-2.282, -2.211, 9.723], [5.159, -13.924, 9.723], [1.397, -14.792, 9.723], [-1.084, -10.888, 9.723], [-3.564, -6.983, 9.723], [3.877, -18.697, 9.723], [5.011, -11.27, 10.928], [2.528, -7.364, 10.925], [0.047, -3.47, 10.924], [7.481, -15.173, 10.904], [1.256, -12.145, 10.928], [-1.219, -8.241, 10.939], [-3.693, -4.338, 10.922], [3.728, -16.046, 10.913], [1.992, -15.173, 11.692], [-0.485, -11.271, 11.691], [-2.965, -7.37, 11.707], [-5.446, -3.467, 11.655], [2.281, -12.245, 11.692], [-0.192, -8.341, 11.702], [-2.666, -4.44, 11.686], [4.764, -16.15, 11.663], [5.058, -13.22, 11.68], [2.584, -9.308, 11.699], [0.098, -5.41, 11.716], [7.538, -17.132, 11.667], [5.357, -10.295, 11.688], [2.872, -6.396, 11.691], [0.39, -2.49, 11.678], [7.832, -14.195, 11.653], [4.672, -9.209, 11.695], [2.177, -5.315, 11.726], [-0.302, -1.407, 11.685], [7.143, -13.11, 11.677], [2.965, -13.334, 11.715], [0.499, -9.426, 11.711], [-1.98, -5.528, 11.696], [5.454, -17.233, 11.662], [6.39, -10.405, 12.447], [3.915, -6.502, 12.436], [1.424, -2.592, 12.433], [8.878, -14.295, 12.39], [2.629, -11.262, 12.442], [0.149, -7.36, 12.462], [-2.319, -3.462, 12.441], [5.107, -15.169, 12.419], [0.092, -11.655, 13.656], [-2.406, -7.768, 13.647], [-4.896, -3.833, 13.58], [2.578, -15.534, 13.665], [4.943, -12.566, 13.654], [2.498, -8.578, 13.671], [0.023, -4.744, 13.721], [7.433, -16.42, 13.613], [3.26, -11.634, 14.398], [0.758, -7.73, 14.444], [-1.72, -3.841, 14.444], [5.721, -15.535, 14.363], [5.986, -12.619, 14.416], [3.532, -8.671, 14.435], [1.053, -4.768, 14.497], [8.471, -16.468, 14.372], [0.154, -13.602, 14.412], [-2.32, -9.698, 14.392], [-4.785, -5.736, 14.365], [2.651, -17.486, 14.313], [2.967, -14.601, 14.466], [0.47, -10.676, 14.405], [-2.031, -6.815, 14.438], [-4.514, -2.862, 14.336], [2.242, -13.523, 14.584], [-0.245, -9.604, 14.472], [-2.681, -5.703, 14.439], [4.726, -17.388, 14.379], [4.212, -9.766, 14.458], [1.726, -5.872, 14.632], [-0.781, -1.957, 14.495], [6.71, -13.683, 14.429], [1.54, -10.777, 15.089], [-1.031, -6.992, 15.213], [-3.472, -2.997, 15.056], [4.008, -14.726, 15.18], [6.281, -11.619, 15.152], [3.875, -7.688, 15.18], [1.408, -3.724, 15.13], [8.83, -15.456, 15.062], [1.718, -3.178, 17.665], [-1.379, -4.824, 18.214], [2.017, -6.514, 17.721], [5.055, -7.986, 17.639], [-0.787, -8.148, 17.613], [2.05, -10.172, 17.57], [5.518, -11.497, 17.674], [8.436, -13.676, 18.297], [2.434, -13.649, 17.452], [5.354, -15.481, 18.205], [-1.159, -1.303, 17.321], [-4.177, -3.263, 17.567], [0.89, -1.068, 20.716], [-2.136, -2.81, 20.827], [0.881, -4.708, 21.0], [4.105, -6.14, 20.73], [-2.203, -6.521, 20.904], [1.116, -8.211, 20.785], [4.152, -9.829, 20.754], [7.511, -11.332, 20.81], [1.016, -11.922, 20.653], [4.425, -13.297, 20.773], [7.491, -15.036, 21.03], [4.41, -16.959, 21.024], [-0.37, 0.663, 23.899], [-3.443, -1.289, 23.899], [-0.253, -2.916, 23.899], [2.937, -4.543, 23.899], [-3.326, -4.868, 23.899], [-0.136, -6.495, 23.899], [3.054, -8.122, 23.899], [6.244, -9.749, 23.899], [-0.019, -10.074, 23.899], [3.171, -11.701, 23.899], [6.361, -13.328, 23.899], [3.288, -15.28, 23.899], [1.835, -2.808, 26.919], [-1.238, -4.76, 26.919], [1.952, -6.387, 26.919], [5.142, -8.014, 26.919], [-1.121, -8.339, 26.919], [2.069, -9.966, 26.919], [5.259, -11.593, 26.919], [8.449, -13.22, 26.919], [2.186, -13.545, 26.919], [5.376, -15.172, 26.919], [-1.355, -1.181, 26.919], [-4.428, -3.133, 26.919]]}, "notes_on_the_results": {"warnings": ["By PET-MAD's energies of known phases, these two would react, by 1.13 eV an atom. This is their contact before any new phase has grown."]}, "run_times": ["search of a film's placings with PET-MAD (208 atoms): 223 s on 16 vCPUs (AMD EPYC).", "r²SCAN+rVV10 relaxation of a slab, 5 runs (48 to 208 atoms): 241 to 3,352 s each on 16 vCPUs (AMD EPYC, Intel Xeon).", "r²SCAN+rVV10 levels of a slab (208 atoms): 398 s on 16 vCPUs (Intel Xeon)."]}